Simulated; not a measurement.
{"reaction": "[Ni(HO₂)(H₂O₂)(O₂)(H₂O)₃] + e⁻ ⇌ [Ni(HO₂)₃(H₂O)₃]⁻", "what": "Reduction of Ni(III) with 3 × peroxide, at a net charge of 0, to Ni(II), with no proton", "ligand": {"name": "peroxide", "as_a_neutral_molecule": "H₂O₂", "SMILES_without_its_movable_protons,_and_with_its_donors_numbered": "[O-:1][O-:2]"}, "about": "An equilibrium in water at 25 °C and infinite dilution, of the sort that decides what wet etches, cleans and polishes dissolve and keep in solution. A complex here has one central atom, and is given in its lowest form found, with whatever number of bound waters that has. Ions and ligands are crossed to fill series, so many of these species would really precipitate, polymerise or react further, or form too slowly to be seen, and none of that is considered.", "series": ["Reduction of M(III) with 3 × peroxide, at a net charge of 0, to M(II), with no proton", "Reduction of Ni(III) with 3 × L, at a net charge of 0, to Ni(II), with no proton", "Reduction of Ni(III) with n × peroxide, at a net charge of +3 − n, to Ni(II), with no proton", "Reduction of Ni(III) with 3 × peroxide, at a net charge of q, to Ni(II), with no proton"], "method": {"solvent": "There are two models of the water, both inside a continuum. The fuller one gives each solute 12 explicit outer waters, beyond any that are bound to its centre. The other has no outer waters. The continuum has no hydrogen bonds, and hydrates small or highly charged ions too weakly, so without outer waters a reaction that neutralises charge is often too favourable by many powers of ten.", "structures": "The learned potential OrbMol-v2, with a cheap continuum and corrections from DFT, searched the number of bound waters, the donors, the protons' places, the shape and the conformation. The lowest forms were then relaxed in B3LYP-D4 by PySCF, in C-PCM water with SMD's radii, with def2-SVP on H to F, def2-TZVP on heavier atoms (less the main groups' f functions), and diffuse functions on N, chalcogens and halogens. They were ranked by their free energy in ωB97M-V, the main method, less 8 kJ/mol for each bound water, which is our estimate of its gain from outer waters. The lowest was given outer waters, as were any close second and any likely form with one or two more bound waters, which may last only among outer ones. The lowest of those was then taken, by that method and the potential's vibrations, or by DFT's own where those were in doubt. It's used in every method. The model with no outer waters uses the form from which that cluster was begun, which needn't be its own lowest. Except under its clusters, a species is described below as it is with no outer waters.", "outer_waters": "The learned potential searched about 250 arrangements of the outer waters on that form, and B3LYP-D4 relaxed the whole of the likeliest cluster in which the solute keeps its protons and ligands. Its vibrations are from one-sided differences of DFT's forces, less the potential's estimate of their anharmonic error. A solute X has the chemical potential of X(H₂O)₁₂, less that of (H₂O)₁₂ at a twelfth of the liquid's concentration. One minimum so stands for the liquid's many arrangements. Bound waters may come off as it relaxes, which leaves more than 12 outer ones, and those further ones are subtracted at water's own chemical potential. The solute's conformation isn't searched again among the waters, so it may keep an inner hydrogen bond that they would really open. A free ligand, or an ion with only water's ligands, usually has the mean of two or three independent searches. Any CCSD(T) value with outer waters is ωB97M-V's, plus what CCSD(T) changes in the reaction without them, in which each proton is for this counted as H₃O⁺ less H₂O. There is none if a species has another form among the waters.", "free_energies": "All methods share the terms for nuclear motion: a rigid rotor with B3LYP-D4's unscaled harmonic vibrations, from differences of its forces, with Grimme's free-rotor entropy for modes under about 100 cm⁻¹. Small imaginary wavenumbers, which waters' nearly free turns often give, count as real. The terms include the spin's multiplicity and the symmetry number, which for a complex and its clusters is that of its donors on the nearest ideal polyhedron, halved if it's chiral and its ligand isn't. A linear complex has the whole molecule's, if that is larger. Other forms, conformers and orbital degeneracy aren't counted. Solutes are at 1 mol/L, and water is the pure liquid.", "stand_ins": "So it searched again, with a closed-shell element standing in for the centre, for the forms and outer waters of [Ni(HO₂)₃(H₂O)₃]⁻. DFT relaxed both results with the real element, and the second was taken if it was clearly lower or a new form.", "energies": "Final energies are single points by PySCF, in the def2-TZVPD basis with density fitting, in SMD's continuum of water at 25 °C, with SMD18's radii for Br and I and at least 2 Å for each metal. Elements past Kr have def2's scalar-relativistic core potentials, and there is no other relativity, no spin–orbit coupling and no counterpoise correction. The second continuum is C-PCM, with 1.2 times the van der Waals radii (1.32 Å for H, and at least 2.4 Å for metals) and no surface tensions. The values in a vacuum are on the same structures. There most ions with two or more negative charges don't bind their last electrons, which only the basis holds in. Open shells are unrestricted. Several fillings of the centre's open shell were tried where its levels lie close.", "water": "With outer waters, a water molecule's chemical potential is the step from (H₂O)₁₂ to (H₂O)₁₃, by the means of about 16 searches of each. Without them, it's that of one molecule in the continuum, at 55.34 mol/L.", "protons": "With outer waters, the proton's chemical potential is calculated, as the step from (H₂O)₁₂ to H⁺(H₂O)₁₂. Without them it isn't calculated: its hydration free energy is −1112.5 kJ/mol, which Tissandier and colleagues derived from measurements (as given by Kelly, Cramer and Truhlar, J. Phys. Chem. B 111, 408).", "electrons": "The electron is at the standard hydrogen electrode, with H₂ gas at 1 bar calculated in the same method.", "properties": "Charges, spins and Wiberg's bond orders are of ωB97M-V's orbitals in SMD, in intrinsic atomic orbitals that are built on the free atoms' Hartree–Fock orbitals. The frontier levels are that calculation's too, where the lowest empty one is often a diffuse state, and the dipole is about the centre of mass.", "tests": "Of 464 species that were searched again with twice the starts, 13 came out over 14 kJ/mol lower with outer waters, which is 2.5 powers of ten in a constant, and 13 as much higher. The largest fall was 25 kJ/mol. Of 925 searches of outer waters on ions that had several, 1 ended over 25 kJ/mol above their middle one, or the lower of two. Such a stray is left out, but wouldn't be noticed in a complex with a ligand, which nearly always has only one. In 189 reactions with no outer waters, ωB97M-V/def2-QZVPPD was 2.9 kJ/mol from the main method on average (4.2% of their free energies' mean size). In 189 reactions with no outer waters, ωB97M-V by Psi4 was 0.9 kJ/mol from the main method on average (1.3% of their free energies' mean size).", "runs": "The runs below include those on rival forms, whose warnings needn't apply to the forms that are used."}, "doubts": ["Some of these results are doubtful; see the notes after them."], "results": [{"model": "with 12 outer waters", "equation": "[Ni(HO₂)(H₂O₂)(O₂)(H₂O)₃] + e⁻ ⇌ [Ni(HO₂)₃(H₂O)₃]⁻", "known_error": "Against 76 potentials that were measured, or follow from measured constants, ωB97M-V's values with 12 outer waters were 0.20 V off on average (34% of their mean size), with a mean error of +0.12. The other methods' average misses were: PBE0-D3(BJ) 0.19, r²SCAN-D4 0.31, CCSD(T) 0.08 (on 12). Between like-charged cases that differ only in the ion or the ligand, the 104 changes were off by 35% of their measured mean size, and 96% of the 83 of 0.2 V or more had the right sign. Within one oxidation state, the 46 changes were off by 14% of their measured mean size, and 100% of the 35 of 0.2 V or more had the right sign. The check of ωB97M-V, whose marks were 0.3 V, 50% and 85%, was passed. For the 5 with this case's charges, the mean error was +0.05, with a standard deviation of 0.33. Too few have this ion or this ligand to give an error for those.", "scatter": "Independent searches of one solute's outer waters scatter by about 6 kJ/mol, which here is a standard deviation of about 0.08 in the value.", "standard potential against the hydrogen electrode, in V": {"ωB97M-V": 0.61, "PBE0-D3(BJ)": 0.53, "r²SCAN-D4": 0.54}, "agreement": "The 3 methods agree in sign, and span 0.08, or 13% of ωB97M-V's value. They share the structures and the model of the water, whose errors aren't in that spread."}, {"model": "with no outer waters", "equation": "[Ni(HO₂)(H₂O₂)(O₂)(H₂O)₃] + e⁻ ⇌ [Ni(HO₂)₃(H₂O)₃]⁻", "known_error": "Against 76 potentials that were measured, or follow from measured constants, ωB97M-V's values with no outer waters were 0.47 V off on average (83% of their mean size), with a mean error of +0.43. The other methods' average misses were: PBE0-D3(BJ) 0.36, r²SCAN-D4 0.27, LC-ωPBE-D3(BJ) 0.44, CCSD(T) 0.29 (on 12). Between like-charged cases that differ only in the ion or the ligand, the 104 changes were off by 29% of their measured mean size, and 99% of the 83 of 0.2 V or more had the right sign. Within one oxidation state, the 46 changes were off by 18% of their measured mean size, and 100% of the 35 of 0.2 V or more had the right sign. The check of ωB97M-V, whose marks were 0.3 V, 50% and 85%, was missed. For the 5 with this case's charges, the mean error was +0.32, with a standard deviation of 0.23. Too few have this ion or this ligand to give an error for those.", "standard potential against the hydrogen electrode, in V": {"ωB97M-V": 0.26, "PBE0-D3(BJ)": 0.0, "r²SCAN-D4": 0.03, "LC-ωPBE-D3(BJ)": -0.02}, "agreement": "The 4 methods differ in sign, and span 0.28, or 108% of ωB97M-V's value. They share the structures and the model of the water, whose errors aren't in that spread.", "in_another_continuum": {"ωB97M-V in C-PCM": 0.05}}], "free_energy's_parts_kJ_per_mol, with H₂ as the reductant": {"ωB97M-V energy in a vacuum": 1304.3, "ωB97M-V SMD solvation": -201.4, "the protons' cited hydration": -1112.5, "B3LYP-D4 nuclear motion, with spin and symmetry": -15.5, "total with no outer waters": -25.2, "ωB97M-V change to the model with outer waters": -33.3, "total with 12 outer waters": -58.5}, "species": [{"species": "[Ni(HO₂)(H₂O₂)(O₂)(H₂O)₃]", "spin": "quartet", "spins_tried": ["doublet", "quartet"], "ωB97M-V_⟨S²⟩": 3.759, "coordination_number": 6, "shape": "octahedral", "opposite_each_other": ["H₂O and O of HO₂", "H₂O and O of O₂", "H₂O and OH of H₂O₂"], "bonds_to_the_centre": [{"donor": "O of HO₂", "B3LYP-D4_lengths_Å": [2.011], "ωB97M-V_bond_orders": [0.24]}, {"donor": "O of O₂", "B3LYP-D4_lengths_Å": [2.052], "ωB97M-V_bond_orders": [0.23]}, {"donor": "OH of H₂O₂", "B3LYP-D4_lengths_Å": [2.179], "ωB97M-V_bond_orders": [0.13]}, {"donor": "H₂O", "B3LYP-D4_lengths_Å": [2.089, 2.108, 2.115], "ωB97M-V_bond_orders": [0.16, 0.16, 0.14]}], "ωB97M-V_charges_e": {"Ni": 1.35, "H₂O₂": -0.05, "O₂": -0.77, "HO₂": -0.69, "H₂O, on average": 0.05}, "ωB97M-V_spin_on_the_centre": 1.73, "the_ligands'_movable_protons_are_on": {"O": 2, "O, bound to the centre": 1}, "most_positive_proton": {"on": "O", "ωB97M-V_charge_e": 0.437, "B3LYP-D4_bond_length_Å": 0.976}, "ωB97M-V_levels_eV": {"highest filled": -8.69, "lowest empty": 0.2}, "ωB97M-V_dipole_D": 16.47, "ωB97M-V_SMD_solvation_energy_kJ_per_mol": -192.6, "B3LYP-D4_zero_point_energy_kJ_per_mol": 329.5, "symmetry_number": 0.5, "searched": {"relaxations by the learned potential": 440, "constitutions ranked by DFT": 62, "forms that DFT began to relax": 19}, "other_forms": [{"form": "[Ni(HO₂)(H₂O₂)(O₂)(H₂O)₂]", "spin": "doublet", "shape": "octahedral", "donors": {"O of O₂": 2, "OH of H₂O₂": 1, "O of HO₂": 1, "H₂O": 2}, "the_ligands'_movable_protons_are_on": {"O, bound to the centre": 1, "O": 2}, "free_energy_above_it_with_no_outer_waters_kJ_per_mol": {"ωB97M-V": 20.1, "PBE0-D3(BJ)": 18.8, "r²SCAN-D4": 23.5, "LC-ωPBE-D3(BJ)": 16.1}}, {"form": "[Ni(HO₂)(H₂O₂)(O₂)(H₂O)₂]", "spin": "doublet", "shape": "square pyramidal", "donors": {"OH of H₂O₂": 1, "O of O₂": 1, "O of HO₂": 1, "H₂O": 2}, "the_ligands'_movable_protons_are_on": {"O, bound to the centre": 1, "O": 2}, "free_energy_above_it_with_no_outer_waters_kJ_per_mol": {"ωB97M-V": 30.4, "PBE0-D3(BJ)": 23.7, "r²SCAN-D4": 34.1, "LC-ωPBE-D3(BJ)": 23.5}}], "B3LYP-D4_harmonic_wavenumbers_cm⁻¹": "57 72 94 96 106 115 118 131 139 147 177 197 209 222 253 265 291 313 315 327 346 370 388 414 416 427 531 561 566 595 722 903 911 927 943 1224 1310 1335 1575 1581 1583 1616 2759 3235 3583 3697 3748 3752 3795 3798 3828", "B3LYP-D4_atoms_Å": "Ni 0.000 0.000 0.000; O -0.319 2.548 -1.455; O -0.639 1.165 -1.727; O -1.564 0.860 1.013; O -2.680 0.163 0.989; O 1.224 1.566 0.304; O 1.181 1.910 1.721; O -1.343 -1.525 -0.487; O 0.656 -0.834 1.821; O 1.487 -0.930 -1.182; H -0.093 0.957 -2.509; H 0.328 2.416 -0.672; H 2.100 2.178 1.895; H -2.104 -1.159 0.042; H -1.127 -2.383 -0.089; H 1.017 -0.016 2.224; H 1.416 -1.429 1.718; H 2.384 -0.656 -0.930; H 1.493 -1.900 -1.139", "its_clusters_with_outer_waters": [{"hydrogen_bonds_given_to_the_outer_waters": 7, "hydrogen_bonds_taken_from_them": 5, "ωB97M-V_charge_on_them_e": 0.2, "B3LYP-D4_bonds_to_the_centre_Å": {"O of O₂": [2.033], "O of HO₂": [2.04], "OH of H₂O₂": [2.194], "H₂O": [2.093, 2.094, 2.137]}, "ωB97M-V_chemical_potential_less_that_with_no_outer_waters_kJ_per_mol": -17.7}], "the_first_cluster's_B3LYP-D4_atoms_Å": "Ni 0.000 0.000 0.000; O 0.021 2.033 -2.179; O -0.642 0.766 -1.954; O -1.702 0.748 0.824; O -2.538 -0.180 1.243; O 1.075 1.732 0.063; O 0.629 2.745 1.003; O -1.066 -1.760 -0.384; O 0.569 -0.660 1.904; O 1.663 -0.948 -0.951; H -0.228 0.159 -2.650; H 0.500 2.116 -1.265; H 1.424 3.354 1.026; H -1.748 -1.689 0.317; H -0.502 -2.543 -0.202; H 0.404 0.089 2.537; H 1.546 -0.837 1.986; H 2.505 -0.566 -0.623; H 1.642 -1.907 -0.705; O 2.307 -3.865 2.105; H 2.663 -4.703 2.436; H 1.471 -3.693 2.611; O 2.684 1.754 -3.052; H 1.724 1.807 -2.837; H 3.000 1.004 -2.522; O 0.565 -0.949 -3.512; H 1.096 -0.546 -4.239; H 1.190 -1.073 -2.768; O 3.177 -1.208 2.220; H 3.121 -2.172 2.054; H 3.555 -0.788 1.425; O 2.091 0.390 -5.409; H 2.453 0.943 -4.679; H 2.849 -0.108 -5.750; O -0.111 -3.063 3.070; H 0.014 -2.164 2.680; H -0.229 -2.912 4.019; O 3.527 0.779 0.207; H 2.646 1.264 0.183; H 4.085 1.215 -0.455; O 2.851 4.221 1.009; H 3.415 3.626 1.554; H 3.180 4.112 0.085; O 1.102 -3.500 -0.291; H 1.582 -3.773 0.531; H 1.235 -4.211 -0.935; O 3.670 3.959 -1.626; H 4.629 3.968 -1.763; H 3.347 3.177 -2.133; O 0.226 1.554 3.394; H 0.993 1.707 3.966; H 0.407 2.076 2.569; O 4.198 2.263 2.477; H 4.068 1.627 1.736; H 5.159 2.333 2.583"}, {"species": "[Ni(HO₂)₃(H₂O)₃]⁻", "spin": "triplet", "spins_tried": ["triplet"], "ωB97M-V_⟨S²⟩": 2.004, "coordination_number": 6, "shape": "octahedral", "opposite_each_other": ["H₂O and O of HO₂", "H₂O and O of HO₂", "H₂O and O of HO₂"], "bonds_to_the_centre": [{"donor": "O of HO₂", "B3LYP-D4_lengths_Å": [2.039, 2.046, 2.048], "ωB97M-V_bond_orders": [0.24, 0.23, 0.23]}, {"donor": "H₂O", "B3LYP-D4_lengths_Å": [2.139, 2.152, 2.187], "ωB97M-V_bond_orders": [0.14, 0.13, 0.12]}], "ωB97M-V_charges_e": {"Ni": 1.34, "HO₂, on average": -0.82, "H₂O, on average": 0.04}, "ωB97M-V_spin_on_the_centre": 1.73, "the_ligands'_movable_protons_are_on": {"O": 3}, "most_positive_proton": {"on": "O", "ωB97M-V_charge_e": 0.428, "B3LYP-D4_bond_length_Å": 0.971}, "ωB97M-V_levels_eV": {"highest filled": -8.381, "lowest empty": 0.812}, "ωB97M-V_dipole_D": 13.41, "ωB97M-V_SMD_solvation_energy_kJ_per_mol": -394.0, "B3LYP-D4_zero_point_energy_kJ_per_mol": 325.5, "symmetry_number": 3, "searched": {"relaxations by the learned potential": 1320, "constitutions ranked by DFT": 151, "forms that DFT began to relax": 38}, "other_forms": [{"form": "[Ni(HO₂)₂(H₂O₂)(OH)(H₂O)₂]⁻", "spin": "triplet", "shape": "octahedral", "donors": {"O of HO₂": 2, "OH of H₂O₂": 1, "OH": 1, "H₂O": 2}, "the_ligands'_movable_protons_are_on": {"O": 3, "O, bound to the centre": 1}, "free_energy_above_it_with_no_outer_waters_kJ_per_mol": {"ωB97M-V": 2.8, "PBE0-D3(BJ)": 1.1, "r²SCAN-D4": 4.0, "LC-ωPBE-D3(BJ)": 1.6}}, {"form": "[Ni(HO₂)₃(H₂O)₂]⁻", "spin": "triplet", "shape": "square pyramidal", "donors": {"O of HO₂": 3, "H₂O": 2}, "the_ligands'_movable_protons_are_on": {"O": 3}, "free_energy_above_it_with_no_outer_waters_kJ_per_mol": {"ωB97M-V": 13.9, "PBE0-D3(BJ)": 11.0, "r²SCAN-D4": 16.6, "LC-ωPBE-D3(BJ)": 9.5}}], "B3LYP-D4_harmonic_wavenumbers_cm⁻¹": "39 52 60 84 102 112 119 130 140 147 187 212 224 245 248 264 277 291 299 321 352 379 393 419 433 443 505 517 551 646 785 820 836 890 893 903 1289 1467 1484 1578 1585 1592 3054 3195 3405 3535 3734 3753 3800 3800 3828", "B3LYP-D4_atoms_Å": "Ni 0.000 0.000 0.000; O 0.427 1.254 -1.560; O -0.776 1.397 -2.394; O 1.074 -1.487 -0.889; O 1.489 -1.030 -2.229; O -1.810 -0.471 -0.835; O -2.901 0.162 -0.083; O 1.986 0.364 0.840; O -0.314 -1.330 1.662; O -0.974 1.518 1.150; H -1.359 0.702 -1.978; H 1.171 -0.078 -2.188; H -3.393 0.640 -0.772; H 2.417 1.136 0.440; H 2.254 -0.401 0.284; H -0.520 -0.850 2.481; H -1.093 -1.885 1.498; H -1.884 1.291 0.838; H -0.783 2.395 0.782", "forms_compared_with_outer_waters": {"about": "Each is from its own search, and as DFT left it. Their free energies are by ωB97M-V and the learned potential's vibrations, and are unsure by about 10 kJ/mol. ", "forms": [{"form": "[Ni(HO₂)₃(H₂O)₃]⁻", "spin": "triplet", "shape": "octahedral", "donors": {"O of HO₂": 3, "H₂O": 3}, "the_ligands'_movable_protons_are_on": {"O": 3}, "free_energy_kJ_per_mol": 0}, {"form": "[Ni(HO₂)₂(H₂O₂)(OH)(H₂O)₂]⁻", "spin": "triplet", "shape": "octahedral", "donors": {"O of HO₂": 2, "OH of H₂O₂": 1, "OH": 1, "H₂O": 2}, "the_ligands'_movable_protons_are_on": {"O": 3, "O, bound to the centre": 1}, "free_energy_kJ_per_mol": 17}]}, "its_clusters_with_outer_waters": [{"hydrogen_bonds_given_to_the_outer_waters": 6, "hydrogen_bonds_taken_from_them": 10, "ωB97M-V_charge_on_them_e": -0.35, "B3LYP-D4_bonds_to_the_centre_Å": {"O of HO₂": [2.074, 2.082, 2.092], "H₂O": [2.11, 2.116, 2.145]}, "ωB97M-V_chemical_potential_less_that_with_no_outer_waters_kJ_per_mol": -58.1}], "the_first_cluster's_B3LYP-D4_atoms_Å": "Ni 0.000 0.000 0.000; O 0.419 1.258 -1.617; O -0.833 1.583 -2.292; O 0.626 -1.587 -1.179; O 1.121 -1.061 -2.450; O -1.935 -0.261 -0.722; O -2.920 0.625 -0.107; O 1.935 0.340 0.769; O -0.252 -1.375 1.587; O -0.762 1.641 1.152; H -1.428 0.885 -1.910; H 0.926 -0.074 -2.318; H -3.523 0.823 -0.874; H 2.517 0.861 0.159; H 2.352 -0.551 0.786; H -0.609 -0.895 2.373; H -0.983 -1.980 1.311; H -1.670 1.665 0.781; H -0.302 2.449 0.812; O -2.389 -2.660 0.442; H -1.966 -3.250 -0.219; H -2.348 -1.779 -0.017; O 3.849 -0.982 -2.145; H 3.903 -1.526 -1.337; H 2.885 -1.033 -2.362; O -0.660 -1.379 -4.573; H -0.019 -1.387 -3.824; H -0.646 -0.439 -4.865; O 2.772 -2.248 0.195; H 2.599 -3.005 0.773; H 1.936 -2.118 -0.353; O -0.561 1.373 -4.987; H -1.355 1.768 -5.377; H -0.672 1.489 -4.008; O 0.746 3.458 -0.188; H 0.703 2.692 -0.834; H 0.283 4.190 -0.622; O -2.925 -1.446 -2.971; H -2.177 -1.399 -3.614; H -2.542 -1.086 -2.133; O -0.973 -3.616 -1.812; H -0.362 -2.849 -1.600; H -1.664 -3.216 -2.366; O 3.642 1.518 -1.014; H 3.826 0.655 -1.464; H 4.486 1.780 -0.615; O -1.450 0.227 3.502; H -2.329 -0.051 3.151; H -1.178 0.942 2.892; O -4.306 0.912 -2.429; H -5.265 0.777 -2.388; H -3.943 0.078 -2.812; O -3.767 -0.634 2.195; H -3.554 -0.168 1.351; H -3.550 -1.560 1.995"}], "notes_on_the_results": {"doubts": ["[Ni(HO₂)(H₂O₂)(O₂)(H₂O)₃]: Its O₂ has a spin population of 1.1 in ωB97M-V, and so is largely a radical. The centre's oxidation state is only formal.", "[Ni(HO₂)(H₂O₂)(O₂)(H₂O)₃]: In a cluster with outer waters: Its O₂ has a spin population of 1.1 in ωB97M-V, and so is largely a radical. The centre's oxidation state is only formal."]}, "run_times": ["a search by a learned potential (OrbMol-v2, with a cheap continuum), with single points and forces by B3LYP-D4 in C-PCM water in PySCF, 4 runs (19 atoms): 400 to 1,239 s each on 16 vCPUs (AMD EPYC, Intel Xeon).", "relaxation of the likeliest forms by B3LYP-D4 in C-PCM water, in PySCF, 8 runs (16 to 19 atoms): 361 to 1,835 s each on 8 vCPUs (AMD EPYC, Intel Xeon).", "a search by a learned potential (OrbMol-v2, with a cheap continuum), with single points by B3LYP-D4 in C-PCM water in PySCF (3 atoms): 18 s on 8 vCPUs (AMD EPYC).", "relaxation of the likeliest forms by B3LYP-D4 in C-PCM water, in PySCF (3 atoms): 17 s on 4 vCPUs (AMD EPYC).", "vibrations by B3LYP-D4 in C-PCM water, in PySCF, 2 runs (2 to 3 atoms): 5 to 7 s each on 4 vCPUs (AMD EPYC).", "def2-TZVPD single points in PySCF, in four functionals in SMD water, and in ωB97M-V also in C-PCM and a vacuum, 25 runs (2 to 19 atoms): 5 to 1,162 s each on 4 vCPUs (AMD EPYC, Intel Xeon).", "vibrations by B3LYP-D4 in C-PCM water, in PySCF, 6 runs (16 to 19 atoms): 277 to 629 s each on 16 vCPUs (AMD EPYC, Intel Xeon).", "a search of outer waters by a learned potential (OrbMol-v2, with a cheap continuum), 3 runs (55 atoms): 621 to 1,133 s each on 32 vCPUs (AMD EPYC, Intel Xeon).", "relaxation with outer waters by B3LYP-D4 in C-PCM water, in PySCF, 5 runs (55 atoms): 1,025 to 2,056 s each on 16 vCPUs (AMD EPYC, Intel Xeon).", "vibrations with outer waters by B3LYP-D4 in C-PCM water, in PySCF, 8 runs (55 atoms): 1,890 to 3,199 s each on 32 vCPUs (AMD EPYC, Intel Xeon).", "def2-TZVPD single points in PySCF, in three functionals in SMD water, 3 runs (55 atoms): 1,012 to 1,353 s each on 32 vCPUs (AMD EPYC, Intel Xeon).", "a search by a learned potential (OrbMol-v2, with a cheap continuum), with single points by B3LYP-D4 in C-PCM water in PySCF (19 atoms): 286 s on 16 vCPUs (Intel Xeon).", "a search by a learned potential (OrbMol-v2, with a cheap continuum and a closed-shell stand-in for the centre), with single points by B3LYP-D4 in C-PCM water in PySCF (19 atoms): 326 s on 16 vCPUs (Intel Xeon).", "a search by a learned potential (OrbMol-v2, with a cheap continuum and a closed-shell stand-in for the centre), with single points and forces by B3LYP-D4 in C-PCM water in PySCF, 2 runs (19 atoms): 330 to 459 s each on 16 vCPUs (AMD EPYC).", "a search of outer waters by a learned potential (OrbMol-v2, with a cheap continuum), with a closed-shell stand-in for the centre, 2 runs (55 atoms): 1,374 to 1,546 s each on 32 vCPUs (AMD EPYC).", "relaxation by B3LYP-D4 in C-PCM water, in PySCF (2 atoms): 17 s on 4 vCPUs (AMD EPYC)."]}